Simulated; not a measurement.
{"step": "CHCHC(O)CHCCHC* → CCHCCHCO* + C2H2*", "face": "Ni(111)", "about": "Part of a network of reactions for the thermal atomic layer deposition of Ni on itself. The slab was cut from the crystal at rev-vdW-DF2's lattice (a = 3.497 Å), and is 6.1 Å thick, with its lowest 50% of atoms held. It's a magnet in rev-vdW-DF2, with up to 0.7 μB on an atom, and the learned potentials that proposed its structures take no spin. In rev-vdW-DF2's tests of this slab with Cl, CO and an adatom, a finer k-mesh than the energies' moved an energy of adsorption by up to 0.01 eV (0.8%), a wider cell (where the site was the same) by 0.007 eV (0.4%), and more held layers by 0.01 eV (0.6%), where the percentages are of those energies' mean size. r²SCAN+rVV10 makes the clean slab a stronger magnet than rev-vdW-DF2 does (0.81 μB an atom against 0.65), and can stand apart on it: counted from CH₄ and H₂, it puts a C atom 0.48 eV higher, against at most 0.13 on the pure metals without spin.", "method": "Plane-wave PAW DFT in our DFT code. rev-vdW-DF2 made the structures and vibrations, from starts that learned potentials proposed, and r²SCAN+rVV10, optB88-vdW and RPBE are single points on those structures. optB88-vdW is close kin to rev-vdW-DF2, so their agreement shows little, and RPBE has no dispersion, so it binds large fragments too weakly. A star marks what is adsorbed. Each fragment is alone in its cell on a clean face, where a film that grows is crowded and rough. Energies are electronic, with no zero-point energy unless they say so. The slab is Ni64, with its lowest 32 atoms held, in a cell of 0.85 nm² by 22.5 Å, with a dipole correction. Its k-mesh is 2×2 shifted for structures and 3×3 shifted for energies, which are extrapolated from a Gaussian smearing of 0.2 eV. Each energy had a search for lower electronic states. rev-vdW-DF2's also tested for a magnet, and the other methods have spin only where it found one. Wavenumbers are with the slab held still, so by the reduced mass the stretch of a bond to one of its atoms is too low, by up to about half where that atom is much the lighter. Reactants and products are each at their lowest found, and apart, from runs that aren't among those timed here. Atoms count as bonded within 1.22 times the sum of their covalent radii plus 0.1 Å, and hollows of different stacking aren't told apart.", "search": "The learned potential PET-MAD began 18 scans and 40 guesses with the bonds half made, and refined the lowest, which it also tried at 24 other places. Another learned potential climbed from 32 copies of the lowest tops. DFT tried 1 of the lowest paths, and a lower one may exist. Moves between sites and conformers are taken to be faster than the step. One calculator jumped between all these structures, which is the likely cause of any warning on its trajectory's energy.", "known_errors": ["Against 15 barriers of small molecules on Ru, Rh, Ir and NiAl, derived from measurements (three are those of functionals that match molecular beams, one of them RPBE), the mean absolute error was 0.41 eV (46% of the mean size) in rev-vdW-DF2, 0.50 (55%) in r²SCAN+rVV10, 0.35 (39%) in optB88-vdW and 0.16 (18%) in RPBE. On average rev-vdW-DF2 put the 7 from the gas 0.56 eV (77%) too low, the 5 splittings on the surface 0.29 eV (31%) too low and the 3 recombinations 0.28 eV (22%) too high. In rev-vdW-DF2, 29 differences between them of over 0.2 eV (0.87 on average) were 58% off, and 86% had the right sign. So rev-vdW-DF2 missed our pass mark (0.2 eV and 25%, with differences under 50% off and 85% right in sign). RPBE met it. Trends between faces are barely tested. No measured case had a halogen, a precursor or a large ligand, or was on Mo or a silicide.", "A random 162 steps were searched again on PET-MAD alone, about three times as hard and from another seed. In rev-vdW-DF2 its top was over 0.1 eV lower (about 14% of a typical barrier) in 24, and that much higher in 11. Only 10 of the lower ones were converged saddles that lead to the products, and those were at most 0.5 eV lower.", "As a test of the program alone, VASP made r²SCAN+rVV10 single points on the same structures for 1099 steps of smaller fragments without spin. Its barriers differed from our DFT code's by a mean 0.004 eV (0.6% of their mean size), and by at most 0.03."], "outcome": "The top is a saddle that was converged on DFT's forces, with a negative curvature along its mode. DFT relaxations from its two sides gave the structures before and after it. Those could stop at 0.05 eV/Å, so either may be a shelf and no true minimum.", "top_above_the_reactants_eV": {"rev-vdW-DF2": 0.58, "r²SCAN+rVV10": 0.64, "optB88-vdW": 0.62, "RPBE": 0.61, "range": "0.06 eV, 10% of their mean size (0.06 eV without RPBE)"}, "reaction_energy_eV": {"rev-vdW-DF2": -0.36, "r²SCAN+rVV10": -0.3, "optB88-vdW": -0.34, "RPBE": -0.41, "range": "0.11 eV, 31% of their mean size (0.06 eV without RPBE)", "signs": "agree"}, "rates": {"about": "By transition-state theory, at kT/h over the highest in free energy of the top and the two sides, with no tunnelling, diffusion or count of equivalent paths. Where two fragments meet, a constant is per site, and is to be multiplied by both coverages. The adsorbate's atoms vibrate harmonically on a rigid slab, with imaginary modes and those under 50 cm⁻¹ raised to that, which understates the entropy of what is loosely bound.", "°C": [200, 300, 400], "forward": {"rev-vdW-DF2_zero_point_change_to_the_top_eV": -0.05, "rev-vdW-DF2_prefactor_over_the_top_at_300_°C_per_s": "8.5e+12", "log10_rate_constant_per_s": {"rev-vdW-DF2": [7.2, 8.2, 9.0], "r²SCAN+rVV10": [6.5, 7.7, 8.5], "optB88-vdW": [6.8, 7.9, 8.7], "RPBE": [6.9, 8.0, 8.8], "range": [0.7, 0.5, 0.5], "range_without_RPBE": [0.7, 0.5, 0.5]}}, "backward": {"rev-vdW-DF2_zero_point_change_to_the_top_eV": 0.02, "rev-vdW-DF2_prefactor_over_the_top_at_300_°C_per_s": "2.8e+12", "log10_rate_constant_per_s": {"rev-vdW-DF2": [2.1, 3.9, 5.2], "r²SCAN+rVV10": [2.1, 3.9, 5.2], "optB88-vdW": [2.0, 3.8, 5.1], "RPBE": [1.4, 3.3, 4.6], "range": [0.7, 0.6, 0.6], "range_without_RPBE": [0.1, 0.1, 0.1]}}}, "in_rev-vdW-DF2": {"apart": {"CHCHC(O)CHCCHC*": "C to 3 Ni (×3); C to 1 Ni (×3); O to 1 Ni", "C2H2*": "C to 3 Ni (×2)", "CCHCCHCO*": "C to 3 Ni (×3); C to 1 Ni (×2); O to 1 Ni"}, "along_the_path": {"before": {"eV_against_the_top_on_the_structures_mesh": -0.58, "parting_C7–C9_Å": 1.47, "bonded": "C to 3 Ni (×3); C to 1 Ni (×3); O to 1 Ni"}, "top": {"eV_against_the_top_on_the_structures_mesh": 0.0, "parting_C7–C9_Å": 1.92, "bonded": "C to 3 Ni (×2); C to 1 Ni (×2); C to 2 Ni (×3); O to 1 Ni"}, "after": {"eV_against_the_top_on_the_structures_mesh": -0.37, "parting_C7–C9_Å": 2.68, "bonded": "C to 3 Ni (×3); C to 1 Ni (×2); O to 1 Ni; C to 2 Ni (×2)"}}, "at_the_top": {"bonds_to_the_slab_Å": {"C1–Ni(s)": [1.82, 1.83, 1.95], "C2–Ni(s)": [2.07], "C4–Ni(s)": [1.91, 2.12, 2.26], "C5–Ni(s)": [2.04], "C7–Ni(s)": [1.97, 2.26], "O8–Ni(s)": [2.01], "C9–Ni(s)": [1.93, 2.18], "C11–Ni(s)": [1.91, 1.94]}, "own_bonds_Å": {"C1–C2": 1.41, "C2–C4": 1.44, "C4–C5": 1.43, "C5–C7": 1.45, "C7–O8": 1.29, "C7–C9": 1.92, "C9–C11": 1.41}, "bader_charge_e": -1.5, "bader_charges_e": {"C1": -0.42, "C2": -0.06, "C4": -0.22, "C5": -0.1, "C7": 0.6, "O8": -1.06, "C9": -0.23, "C11": -0.27}, "work_function_eV": {"clean": 5.33, "with_it": 4.62}, "d_band_centre_of_the_bonded_atoms_when_clean_eV": -1.46, "moment_of_the_cell_μB": {"clean": 41.45, "with_it": 38.2}, "largest_move_of_a_slab_atom_Å": 0.22, "wavenumbers_cm-1": "384i 137 175 251 271 300 345 387 409 415 440 453 474 490 510 531 569 641 740 775 815 838 973 1040 1081 1109 1111 1170 1186 1290 1336 1349 2999 3006 3017 3024", "structure_Å": "C1 0.00 0.00 1.21; C2 -0.87 0.75 2.03; H3 -1.44 0.31 2.86; C4 -1.09 2.10 1.58; C5 -2.12 2.96 2.05; H6 -2.86 2.65 2.80; C7 -2.13 4.36 1.67; O8 -3.07 5.17 2.01; C9 -0.31 4.99 1.66; H10 -0.32 5.75 2.45; C11 0.63 3.94 1.59; H12 1.28 3.65 2.42; Ni(s) 1.24 0.68 0.04; Ni(s) -0.07 -1.44 0.10; Ni(s) -1.40 0.69 0.03; Ni(s) 0.01 2.81 0.19; Ni(s) -2.60 2.83 0.07; Ni(s) -1.31 5.01 0.00; Ni(s) -3.80 5.04 0.14; Ni(s) 1.19 5.03 0.09"}}, "run_times": ["a search for a fragment's poses with the learned potential PET-MAD (76 atoms): 650 s on 16 vCPUs (AMD EPYC).", "a search for a step's saddles with the learned potential PET-MAD (76 atoms): 1,004 s on 16 vCPUs (AMD EPYC).", "rev-vdW-DF2 search for a saddle and its ends in our DFT code, with the learned potential PET-MAD choosing the steps (76 atoms): 583 s on 16 vCPUs (AMD EPYC).", "rev-vdW-DF2 relaxation of a slab in our DFT code (64 atoms): 78 s on 16 vCPUs (AMD EPYC).", "rev-vdW-DF2 single point on a slab in our DFT code, with a search for lower electronic states, 3 runs (64 to 76 atoms): 145 to 168 s each on 16 vCPUs (AMD EPYC, Intel Xeon).", "r²SCAN+rVV10 single point on a slab in our DFT code, with a search for lower electronic states, 2 runs (64 to 76 atoms): 448 to 550 s each on 16 vCPUs (AMD EPYC, Intel Xeon).", "optB88-vdW single point on a slab in our DFT code, with a search for lower electronic states, 2 runs (64 to 76 atoms): 158 to 168 s each on 16 vCPUs (AMD EPYC).", "RPBE single point on a slab in our DFT code, with a search for lower electronic states, 2 runs (64 to 76 atoms): 182 to 316 s each on 16 vCPUs (Intel Xeon).", "searches for saddles and their ends with a learned potential, and not DFT (76 atoms): 28 s on one shared H100.", "rev-vdW-DF2 force constants of an adsorbate by finite differences in our DFT code, 2 runs (76 atoms): 1,204 to 1,899 s each on 16 vCPUs (Intel Xeon)."]}